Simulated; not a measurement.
{"formula": "Ti3Fe3Ge2Si", "space_group": "P-62m", "property": "electric field gradients and quadrupole couplings", "method": {"name": "r²SCAN", "program": "dft", "known_error": "In our tests on 74 crystals, none a known magnet or with a U, 83 quadrupole couplings lay typically 10% from the measured ones, but small ones can be far off, and in four salts with nearly degenerate d orbitals Fe's Mössbauer splittings were mostly 1.6 to 3 times too large."}, "notes": ["The gradients are for atoms at rest. Vzz is the tensor's principal value of largest size. A coupling is the size of eQVzz/h, for the isotope's tabulated quadrupole moment Q (Stone, IAEA, INDC(NDS)-0833, 2021).", "The remaining notes are on the crystal's structure and ground state.", "r²SCAN can give a metal moments that are too large, or that the real one lacks, and can choose the wrong order."], "caution": "Some of these results are doubtful; see the notes after them.", "structure": {"cell": {"a": 6.494, "c": 3.376}, "sites": [["Ti", "3f", 0.4037, 0, 0], ["Fe", "3g", 0.751, 0, 0.5], ["Ge", "2d", "1/3", "2/3", 0.5], ["Si", "1a", 0, 0, 0]], "relaxed_in": "r²SCAN", "starting_structure": "a guess, made by putting other elements into another crystal's structure, and relaxing or resizing it with learned potentials"}, "values": {"sites": {"Ti": {"Vzz_1e21_V_per_m2": -1.05, "asymmetry": 0.8, "Vzz_axis": "at right angles to c (towards a neighbouring Si)", "isotope": "49Ti", "quadrupole_coupling_size_MHz": 6.27, "highest_NQR_line_MHz": 1.25}, "Fe": {"Vzz_1e21_V_per_m2": -1.35, "asymmetry": 0.81}, "Ge": {"Vzz_1e21_V_per_m2": 2.67, "asymmetry": 0.14, "isotope": "73Ge", "quadrupole_coupling_size_MHz": 12.7, "highest_NQR_line_MHz": 2.11}, "Si": {"Vzz_1e21_V_per_m2": -0.35, "asymmetry": 0.24}}}, "ground_state": {"method": "r²SCAN", "program": "dft", "energy_above_hull_meV_per_atom": 0, "magnetic_order": "antiferromagnetic"}, "notes_on_the_results": {"notes": ["At Fe, Ge and Si, a coarser mesh of k-points may change the gradient by up to a quarter, or by 0.04 × 10²¹ V/m² where it is small.", "The gradients are those of the magnetic state, whose order, uneven filling of the orbitals or slight distortion can give a site a gradient or an asymmetry that the structure's symmetry forbids. Where it makes a site's atoms differ, the largest is given. Vzz runs from −1.05 to −0.74 at Ti and from −1.35 to −0.87 at Fe. An NQR line leaves out the hyperfine field of that order, which would split it.", "Where the asymmetry is near 1, Vzz's sign and axis say little.", "The remaining notes are on the crystal's structure and ground state.", "In its magnetic order, a distortion strains the crystal by up to 0.4% and shifts atoms by up to 0.01 Å, which is averaged out in the structure that is given."]}, "run_times": {"this_property": ["r²SCAN single point with electric field gradients, 2 runs (18 atoms, spin-polarised): 64 s (396 k-points) and 89 s (728 k-points) on 16 vCPUs (AMD EPYC)."]}}